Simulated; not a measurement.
{"formula": "Ag2Sc2NpS6", "space_group": "C2/m", "property": "Bader charges", "method": {"name": "r²SCAN, with Bader's analysis of the density", "program": "our DFT code", "known_error": "In our tests on over 100 crystals, our DFT code's and VASP's mean charges of an element differed by 0.01 e in the median, and by about 0.3 e at most, in perchlorates, where our DFT code's match a calculation with all the electrons."}, "notes": ["A Bader charge is not an oxidation state: in a salt it's usually smaller, and in an alloy it also counts how the atoms share the space.", "Our own script averages the atoms' charges, and gives any maximum of the density on a bond between two like atoms of a non-metal or metalloid to those atoms.", "The values leave out spin–orbit coupling.", "The remaining notes are on the crystal's structure and ground state.", "A partly filled 5f shell has several states in r²SCAN, and a calculation can end in one that is up to 0.1 eV per atom above the lowest, with another gap and another ranking of the magnetic orders.", "The ground state's moments on neptunium are the spins alone, without the orbital moments that spin–orbit coupling brings. The real moments on neptunium, and their order, may be quite different, or they may vanish.", "r²SCAN puts the filled 5f levels of neptunium too high and the empty ones too low, so the real gap may be much wider than r²SCAN's.", "r²SCAN can choose the wrong magnetic order, or give one to a crystal that really has none."], "values": {"mean_charges_e": {"Ag": 0.48, "Sc": 1.88, "Np": 2.0, "S": -1.12}, "mean_basin_volumes_Å3": {"Ag": 19.5, "Sc": 10.2, "Np": 18.4, "S": 27.7}}, "structure": {"cell": {"a": 6.622, "b": 11.575, "c": 6.473, "beta": 100.54}, "sites": [["Ag", "4g", 0, 0.1288, 0], ["Sc", "4h", 0, 0.3346, 0.5], ["Np", "2c", 0, 0, 0.5], ["S", "4i", 0.3026, 0, 0.2756], ["S", "8j", 0.2102, 0.174, 0.722]], "relaxed_in": "r²SCAN", "starting_structure": "a calculated one from the Alexandria database"}, "ground_state": {"method": "r²SCAN", "program": "our DFT code", "energy_above_hull_meV_per_atom": 21, "magnetic_order": "antiferromagnetic"}, "run_times": {"this_property": ["Our DFT code, r²SCAN single point with Bader charges (22 atoms, 96 k-points, spin-polarised): 1.7 min on 16 vCPUs (Intel Xeon)."]}}